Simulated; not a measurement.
{"formula": "MnRh4", "space_group": "I4/m", "property": "plasma frequency and Fermi velocity", "method": {"name": "r²SCAN", "program": "The DFT code and BoltzTraP2 26.3.1", "known_error": "In our tests on 28 metals, its plasma frequencies missed the measured ones by 13% in the median and were mostly too high, most of all in the magnets Fe and FeSn, at 1.7 and 2.6 times the measured."}, "notes": ["BoltzTraP2 interpolated the bands from 4148 irreducible k-points. The sums over the Fermi surface are at 300 K, without spin–orbit coupling. The plasma frequency is Drude's, unscreened. All electrons are taken to have one mean free path λ, which isn't calculated. Correlations that make electrons heavier are left out.", "These are the figures of the magnetic order that is given, and can change much with that order.", "The remaining notes are on the crystal's structure and ground state.", "r²SCAN can give a metal moments that are too large, or that the real one lacks, and can choose the wrong order."], "values": {"plasma_frequency_eV": 3.83, "rms_fermi_velocity_1e5_m_per_s": 2.58, "resistivity_times_mean_free_path_1e-16_ohm_m2": 9.51, "lowest_plasma_frequency_eV": 3.67, "highest_plasma_frequency_eV": 4.13, "resistivity_times_mean_free_path_along_best_axis_1e-16_ohm_m2": 7.81, "resistivity_times_mean_free_path_along_worst_axis_1e-16_ohm_m2": 10.7}, "structure": {"cell": {"a": 6.003, "c": 3.81}, "sites": [["Mn", "2a", 0, 0, 0], ["Rh", "8h", 0.1987, 0.3976, 0]], "relaxed_in": "r²SCAN", "starting_structure": "a calculated one from the Alexandria database"}, "ground_state": {"method": "r²SCAN", "program": "dft", "energy_above_hull_meV_per_atom": 13, "magnetic_order": "antiferromagnetic"}, "notes_on_the_results": {"notes": ["The plasma frequency is 3.67 eV in the ab plane and 4.13 along c, with a root mean square of 3.83. On their own k-mesh, these sums have 1.16 states per eV and atom at the Fermi level.", "The resistivity times λ is 10.7 × 10⁻¹⁶ Ω m² in the ab plane and 7.81 along c, with a harmonic mean of 9.51."]}, "run_times": {"this_property": ["r²SCAN single point with band energies, 21 runs (10 atoms, 576 k-points, spin-polarised): from 16 s (bands at 82 k-points) to 45 s (bands at 461 k-points) on 16 vCPUs (AMD EPYC), summing to 9.4 min.", "BoltzTraP2, band interpolation and Boltzmann transport, 4 runs (10 atoms, 18 bands): from 5 s (82 irreducible k-points) to 18 s (1,476 irreducible k-points) on 4 vCPUs (AMD EPYC), summing to 38 s.", "BoltzTraP2, band interpolation and Boltzmann transport (10 atoms, 18 bands, 4,148 irreducible k-points): 2.7 min on 32 vCPUs (AMD EPYC).", "Together these used 4.0 vCPU-hours."]}}